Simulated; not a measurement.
{"formula": "Mn4Nb2O9", "space_group": "P-3c1", "property": "the electronic and static permittivities, Born charges and optical vibrations at Γ", "method": {"name": "the dielectric response, starting from the crystal as relaxed in PBE+U (U = 3.9 eV on Mn)", "program": "our DFT code", "run_in": "PBE+U", "as_run": ["Our DFT code calculated the response to a field and the vibrations at Γ by perturbation theory in PBE+U, for the relaxed crystal, in its magnetic order."], "by_quantity": ["birefringence: PBE+U, of the electrons alone, at long wavelengths; in size", "refractive index: PBE+U, of the electrons alone, at long wavelengths"], "in_general": "Perturbation theory gives the electronic permittivity and, except in most magnets, the Born charges. Where it can't take the ground state's functional, another stands in. Harmonic vibrations give the ions' part. Against measurements, r²SCAN's electronic permittivity was typically 5% off (HSE06's 2%), at worst 31% high or 66% low, and the top frequency 3%. Across 120 crystals, r²SCAN's static permittivity was typically 4% off below 20, and 21% above. Our DFT code gives the electrons' response and force constants. A repeat uses VASP. Our own scripts take slopes where runs give only forces or Berry phases, impose symmetry and sum rules, find the modes, and apply Gonze and Lee's formulas."}, "notes": ["Our DFT code calculated the response to a field and the vibrations at Γ by perturbation theory in PBE+U, for the relaxed crystal, in its magnetic order."], "values": {"electronic_permittivity": 5.05, "static_permittivity": 20.6, "refractive_index": 2.247, "birefringence": 0.074, "lowest_optical_vibration_at_Γ_in_cm⁻¹": 63, "highest_vibration_at_Γ_without_the_longitudinal_shift_in_cm⁻¹": 739, "highest_vibration_at_Γ_with_the_longitudinal_shift_in_cm⁻¹": 739}, "structure": {"cell": {"a": 5.387, "c": 14.5}, "sites": [["Mn", "4d", "1/3", "2/3", 0.0188], ["Mn", "4d", "1/3", "2/3", 0.3012], ["Nb", "4c", 0, 0, 0.1427], ["O", "6f", 0.2765, 0, 0.25], ["O", "12g", 0.0264, 0.3324, 0.9137]], "relaxed_in": "PBE+U (U = 3.9 eV on Mn)", "starting_structure": "a measured one from the Crystallography Open Database"}, "notes_on_the_results": {"notes": ["Electronic permittivity ε∞, with the ions held: 5.16 in the plane of a and b and 4.83 along c, with a mean of 5.05. Well below the gap and above the vibrations, the mean gives a refractive index of 2.247, and the birefringence is 0.074, with the lower index for a field along c.", "Born charges in e, as means over directions: Mn1 +2.81, Mn2 +2.43 (principal values +1.77, +2.76 and +2.76), Nb +5.60, O1 −2.42 (principal values −3.06, −2.64 and −1.57), O2 −2.40 (principal values −4.11, −1.74 and −1.34).", "Static permittivity, with the ions free and the cell held: 19.5 in the plane of a and b and 22.8 along c, with a mean of 20.6. Of the 15.5 that the ions add to the mean, 2.24 comes from the vibration at 193 cm⁻¹ (kinetic energy 83% Mn and 17% O), 1.97 from that at 218 cm⁻¹ (63% Mn and 35% O) and 1.86 from that at 256 cm⁻¹ (68% O and 29% Nb). The lowest vibration that adds 0.1 or more is at 63 cm⁻¹ (44% Mn, 36% Nb and 20% O), and adds 0.30. The polar vibrations' mean frequency, weighted by what each adds and taken over inverse squares, is 192 cm⁻¹.", "Optical vibrations at Γ, without the longitudinal shift, run from 63 to 739 cm⁻¹, and number 87. The lowest one's kinetic energy is 44% Mn, 36% Nb and 20% O, and the highest one's 95% O. With the field that a long polar wave brings, the polar vibrations reach 726 cm⁻¹ at most, so the highest frequency is still the 739 of one that isn't polar."]}, "run_times": {"this_calculation": ["Our DFT code, PBE+U DFPT Γ-point phonons, permittivity and Born charges with their ground state (30 atoms, 50 k-points, 72-point k-mesh for the field's response in a reduced basis, spin-polarised): 24 min on 16 vCPUs (AMD EPYC)."]}}